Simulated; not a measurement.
{"formula": "Ba3UVS6", "space_group": "R-3c", "property": "relaxed structure and formation energy", "method": {"name": "r²SCAN+rVV10", "program": "dft", "known_error": "On compounds of Pa to Cm in our tests, with or without rVV10, it missed over 50 measured formation enthalpies by 0.07 to 0.08 eV per atom and 147 volumes by 2.2% on average. Its competing phases and elements may have used any of our builds. Put on one zero, their energies agreed within 0.13 meV per atom in nine of ten, but about one magnetic run in fifty ended in another state."}, "notes": ["A learned potential took the relaxation's first steps, and DFT finished it. No distortion of lower symmetry was looked for, except any that an order of spins or orbitals brings, so the crystal may be unstable against one.", "The values with spin–orbit coupling rest on a further run, with no atom moved and the spins started along c. All the others leave it out. With Pa to Cm we haven't tested the coupling's effect on the formation energy against measurement, and it can differ much between functionals and between programs.", "The hull is built from a list of measured and predicted phases of these elements, in the same method. Most of those were relaxed by a learned potential and then loosely by DFT, which in a few left the potential's cell as it was.", "In our tests the cohesive energies of 22 transition metals missed by 0.4 eV per atom on average, and a compound carries its elements' errors in proportion.", "In our tests the cohesive energies of Th to Cm missed by up to 1 eV per atom.", "The formation energy is relative to bcc Ba, α-U, bcc V and orthorhombic S₈.", "Our list of phases has no other structure of this formula, so none was compared.", "A partly filled 5f shell has several states in r²SCAN, and a calculation can end in one that is up to 0.1 eV per atom above the lowest, with another gap and another ranking of the magnetic orders.", "The moments on uranium are the spins alone, without the orbital moment, which opposes the spin and is usually as large or larger. The real moments on uranium, and their order, may be quite different, or they may vanish.", "Uranium has no stable isotope, so this crystal is radioactive.", "Its gap is called direct or indirect in the zone of the magnetic cell, which is twice as large as the crystal's primitive cell and folds its bands. r²SCAN puts the filled 5f levels of uranium too high and the empty ones too low, so the real gap may be much wider than r²SCAN's.", "r²SCAN+rVV10 can choose the wrong magnetic order, or give one to a crystal that really has none."], "caution": "Some of these results are doubtful; see the notes after them.", "structure": {"cell": {"a": 12.01, "c": 13.556}, "sites": [["Ba", "18e", 0.3779, 0, 0.25], ["U", "6a", 0, 0, 0.25], ["V", "6b", 0, 0, 0], ["S", "36f", 0.0247, 0.1782, 0.3855]], "relaxed_in": "r²SCAN+rVV10", "before_relaxation": {"source": "a guess, made by putting other elements into another crystal's structure, and relaxing or resizing it with learned potentials", "space_group": "R-3c", "cell": {"a": 12.118, "c": 13.593}, "sites": [["Ba", "18e", 0.3776, 0, 0.25], ["U", "6a", 0, 0, 0.25], ["V", "6b", 0, 0, 0], ["S", "36f", 0.0232, 0.1772, 0.3851]]}}, "values": {"formation_energy_eV_per_atom": -2.157, "energy_above_hull_meV_per_atom": 0, "cohesive_energy_eV_per_atom": 5.44, "band_gap_eV": 0.61, "gap_is_direct": true, "least_direct_gap_eV": 0.61, "density_g_per_cm3": 5.26, "volume_Å3_per_atom": 25.66, "magnetic_order": "antiferromagnetic", "kind_of_order_is_decided_in_this_method": true, "net_moment_μB_per_formula_unit": 0.0, "formation_energy_with_spin_orbit_eV_per_atom": -2.157, "band_gap_with_spin_orbit_eV": 0.56, "dimensions_of_bonding": 3, "is_polar": false, "nearest_neighbours_Å": {"V–S": 2.54, "U–S": 2.72, "Ba–S": 3.15}, "neighbours": {"Ba": "8 S at 3.15 to 3.30 Å", "U": "6 S at 2.72 Å [US₆ trigonal prism]", "V": "6 S at 2.54 Å [VS₆ octahedron, angles 87 to 93°]", "S": "1 V at 2.54 Å, 1 U at 2.72 Å and 4 Ba at 3.15 to 3.30 Å"}, "shortest_distances_of_other_pairs_Å": {"U–V": 3.39, "Ba–V": 3.93}, "lowest_mixture_of_other_formulas": [{"formula": "Ba4US6", "space_group": "R-3c", "share_of_atoms": 0.5, "formation_energy_eV_per_atom": -2.307, "structure_is_by_analogy": true}, {"formula": "Ba2US4", "space_group": "Pbam", "share_of_atoms": 0.318, "formation_energy_eV_per_atom": -2.22, "structure_is_from": "Alexandria"}, {"formula": "VS", "space_group": "P6_3/mmc", "share_of_atoms": 0.182, "formation_energy_eV_per_atom": -1.338, "structure_is_from": "the Materials Project"}], "energy_above_that_mixture_meV_per_atom": -53}, "notes_on_the_results": {"notes": ["Through its 8 S, Ba shares faces with 4 Ba and 2 V, edges with 4 Ba and 3 U, and corners with 4 Ba, 2 U and 2 V. Through its 6 S, U shares faces with 2 V, edges with 9 Ba, and corners with 6 Ba. Through its 6 S, V shares faces with 6 Ba and 2 U, and corners with 6 Ba.", "The relaxed crystal is itself among the listed phases, one built by analogy with a form of Ba₃MnUS₆.", "A distortion to a lower symmetry shifts atoms by up to 0.02 Å, which is averaged out in the structure that is given. Before that averaging, U has 6 S (4 at 2.71 and 2 at 2.75 Å).", "Spin–orbit coupling changes the gap by at most a third, and on average narrows the direct gaps by under a third of the least one, so the bands are taken not to be inverted by it. Its band edges weren't searched for again with spin–orbit coupling, so its gap with that may be too wide."]}, "run_times": {"relaxation_and_ground_state": ["The learned potential PET-OMat, first guess at the structure, which DFT may not use (22 atoms): 13 s on 4 vCPUs (AMD EPYC).", "r²SCAN+rVV10 single point, 6 runs (22 atoms, spin-polarised): from 16 s (3×3×3 k-mesh, light settings) to 66 s (196 k-points) on 16 vCPUs (AMD EPYC), summing to 3.2 min.", "r²SCAN+rVV10 relaxation, 4 runs (spin-polarised): from 3.8 min (22 atoms, 108 k-points, 5 steps) to 8.6 min (44 atoms, 20 k-points, 6 steps) on 16 vCPUs, summing to 23 min.", "r²SCAN+rVV10 single point (22 atoms, 54 k-points, light settings): 16 s on 4 vCPUs (AMD EPYC).", "r²SCAN+rVV10 single point, 20 runs (spin-polarised): from 7 s (22 atoms, 24 k-points, light settings) to 67 s (44 atoms, 45 k-points) on 16 vCPUs, summing to 8.8 min.", "r²SCAN+rVV10 single point with band energies, 4 runs (44 atoms, spin-polarised): from 46 s (12 k-points, bands at 12 k-points) to 89 s (45 k-points, bands at 58 k-points) on 16 vCPUs, summing to 4.5 min.", "r²SCAN+rVV10+SOC single point with band energies (44 atoms, 12 k-points, bands at 12 k-points): 3.2 min on 16 vCPUs (Intel Xeon).", "Together these used 12 vCPU-hours."]}}